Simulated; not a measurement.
{"material": "amorphous SiO₂/largely crystalline HfO₂ with an oxide layer of 75% Nd and 25% Mo", "family": "dipole layers between amorphous silica and largely crystalline hafnia", "design": {"dopant": "Nd", "codopant": "Mo", "share": 25}, "added_cations_1e14_per_cm2": {"Mo": 1.81, "Nd": 5.44}, "method": "Learned potentials made this structure. NEP89 quenched the two films, and PET-MAD relaxed them, and then, with every mass set to 25 u, melted the middle of the stack at 5000 K, held it at 3200 K for 4.5 ps, cooled it to 1400 K in 9 ps and then to 100 K, and relaxed it. r²SCAN in our DFT code at 500 eV (PAW, Γ point, dipole correction) then relaxed it for up to 12 steps, towards 0.12 eV/Å. Atoms tagged 0 stayed where the potentials put them, and those tagged 2 moved as one body. The undoped stacks' and crystalline oxides' values were calculated beforehand in our DFT code, with the same PAW files. A threshold shift is the vacuum step of a blank, which is the same stack with a layer of HfO₂, less this stack's. The learned potential is poor for open 4f shells, so it melted La in place of Nd, and only the DFT relaxation tells the two apart. There Nd is trivalent, with its 4f electrons held in the core, so their levels are left out of the gap.", "check_against_measurements": "This method missed its check: for six elements, differences between mean shifts were 0.32 V off, where 0.25 was allowed and predicting no change gives 0.44. That supports a large change's direction, and not its size. The other quantities are unchecked. No measured shift was compared for Mo. No measured shift was compared for Nd.", "limits": "There is no silicon channel, gate metal or fixed charge, and the layer was put at the interface by hand. The potentials have no explicit long-range electrostatics. PET-MAD's energies favour large dipoles more than r²SCAN's do, so it probably exaggerates differences between layers. The slab's free faces can set its gap. The melt's height is fixed by an assumed volume for each oxide, which the added thickness mostly repeats.", "note": "This is one small glass. Its step scatters from glass to glass by 0.6 to 1.2 V, depending on the layer, so only the mean of many is a prediction. A state's shares are as our DFT code divides it among the atoms, and another division would give other shares.", "caution": "Some of these results are doubtful; see the notes after them.", "zero_of_the_shifts": "The blank only adds HfO₂ to HfO₂, which should shift nothing, yet its vacuum step lies 0.26 ± 0.05 V from that of the stack with no layer, for an unknown cause. So the zero of these shifts is unsure by about that much, and those from the blank were mostly more negative than the measured ones.", "threshold_shift_of_all_cells_V": {"mean": -0.444, "standard_error": 0.076, "cells": 126, "mean_from_the_stack_with_no_layer": -0.181}, "r2SCAN": {"vacuum_step_hafnia_less_silica_eV": -1.44, "slab_gap_eV": 2.709, "highest_filled_state_shares": {"O": 0.94, "Si": 0.02, "Hf": 0.0, "Nd": 0.03, "Mo": 0.01}, "lowest_empty_state_shares": {"O": 0.4, "Si": 0.0, "Hf": 0.03, "Nd": 0.02, "Mo": 0.55}, "threshold_shift_V": 0.893, "largest_force_left_eV_per_angstrom": 0.104, "dopants": {"Mo": {"effective_coordination_number": 3.78, "oxygen_bond_angstrom": 1.776, "share_of_its_oxygens_on_Si": 0.0, "share_of_its_oxygens_on_Hf": 0.38}, "Nd": {"effective_coordination_number": 5.56, "oxygen_bond_angstrom": 2.365, "share_of_its_oxygens_on_Si": 0.31, "share_of_its_oxygens_on_Hf": 0.5}}, "Si_O_Si_bridges": 44, "oxygens_on_one_Si": 8, "O_O_bonds": 0}, "structure_from_the_learned_potentials": {"cell_angstrom": [10.5, 10.5, 30.0], "elements": "O O Si Si O O O O O Si O O O Si Si Si O O Si O Si O O Si O Si O Si O O O O O O O Si Si O Si O Si Si Si O O O Si Si O Si O O O O Si O O Si O O O O O O Si O O O O O Si O Hf O O O O Hf Hf Hf O O O O O Hf O Hf O Hf O O O O Hf Hf O O Hf O O O Hf Hf Hf O O O O Hf O O Hf O O Hf Hf O O O O O O O O Hf O Hf O O O O Hf O O O Hf Hf O Hf O O Hf O O O Nd O O Nd Nd O Mo O Mo O O O Nd O O O O O Nd O Nd", "tags": "01011100010100111110101100111011011000000010000101000001101110110101001122121222111121212111222212121112122211222112112212211112111212212221121211111111111111111111111", "positions_angstrom": [[4.548, 9.423, 6.359], [9.969, 3.513, 9.396], [1.286, 8.733, 8.968], [0.764, 2.586, 9.819], [1.351, 1.758, 18.996], [3.569, 0.798, 10.66], [8.358, 1.677, 8.529], [8.595, 7.397, 7.823], [8.01, 4.345, 7.634], [5.089, 6.358, 10.18], [7.079, 8.586, 5.87], [0.705, 1.664, 11.145], [4.397, 6.359, 8.746], [4.321, 5.8, 7.25], [3.826, 7.496, 12.626], [4.084, 0.14, 12.102], [8.806, 9.228, 9.436], [3.082, 2.098, 15.396], [8.38, 5.715, 15.946], [0.946, 1.65, 8.511], [9.358, 7.692, 9.198], [2.76, 8.645, 8.281], [6.76, 0.62, 10.002], [5.956, 3.89, 11.448], [8.089, 6.135, 5.643], [7.242, 4.876, 6.29], [9.12, 0.488, 11.242], [3.565, 2.286, 9.995], [4.975, 7.001, 13.758], [6.336, 0.711, 5.387], [3.967, 6.466, 11.36], [7.549, 9.109, 11.687], [6.229, 2.314, 7.427], [2.428, 7.409, 13.427], [5.558, 0.584, 12.525], [0.662, 1.818, 6.9], [0.393, 9.435, 6.293], [3.767, 2.085, 8.361], [6.037, 2.273, 5.829], [2.039, 2.406, 6.325], [8.977, 3.139, 8.098], [6.831, 1.205, 8.427], [0.261, 0.125, 11.421], [0.237, 0.528, 5.994], [6.647, 10.227, 7.806], [4.456, 2.57, 5.688], [3.451, 2.866, 6.944], [7.985, 10.13, 10.478], [1.895, 8.942, 5.852], [7.443, 7.533, 11.284], [9.952, 2.892, 6.816], [6.951, 3.549, 5.318], [3.434, 4.455, 7.226], [9.718, 8.455, 5.7], [8.378, 7.651, 6.235], [4.709, 3.063, 10.824], [2.233, 3.259, 10.056], [3.227, 8.516, 6.707], [0.375, 10.072, 12.909], [7.352, 6.673, 12.638], [3.037, 0.512, 13.245], [3.613, 6.975, 6.379], [7.266, 3.037, 11.689], [6.08, 5.09, 10.358], [6.135, 9.835, 6.309], [8.723, 6.926, 10.479], [0.512, 7.299, 9.145], [8.515, 10.099, 17.43], [0.296, 9.447, 7.907], [5.799, 5.492, 6.683], [6.241, 5.981, 13.567], [1.033, 9.603, 10.35], [1.437, 0.216, 23.153], [5.272, 8.97, 22.674], [9.824, 7.624, 18.793], [0.068, 0.22, 24.626], [6.332, 5.292, 18.839], [9.274, 1.966, 24.253], [1.436, 7.216, 23.152], [9.274, 8.965, 24.256], [0.865, 7.225, 20.934], [0.796, 7.796, 16.004], [3.988, 0.462, 20.62], [6.689, 2.114, 19.094], [5.317, 7.219, 24.632], [7.676, 7.194, 18.896], [8.129, 0.216, 24.681], [5.106, 5.299, 20.433], [2.549, 1.966, 22.869], [10.479, 5.305, 20.495], [4.046, 3.484, 20.176], [5.404, 0.148, 15.886], [0.069, 7.219, 24.626], [8.128, 3.717, 24.68], [4.021, 8.965, 24.257], [6.685, 7.216, 23.158], [5.992, 9.97, 18.838], [0.021, 5.472, 22.668], [2.495, 0.083, 19.279], [7.797, 1.967, 22.869], [3.774, 5.822, 19.038], [6.064, 7.692, 17.689], [7.834, 3.848, 18.996], [1.436, 3.716, 23.152], [5.242, 9.201, 20.536], [8.128, 7.216, 24.682], [5.317, 0.218, 24.63], [7.797, 5.467, 22.869], [9.344, 0.431, 20.414], [5.314, 2.036, 20.599], [7.799, 8.966, 22.87], [5.317, 3.718, 24.632], [4.021, 5.466, 24.258], [0.903, 5.189, 18.784], [8.555, 5.681, 19.897], [4.021, 1.965, 24.259], [4.81, 9.33, 17.296], [6.021, 7.251, 20.738], [0.022, 8.971, 22.669], [5.271, 5.471, 22.674], [9.602, 5.485, 14.965], [0.068, 3.718, 24.624], [2.876, 3.717, 24.68], [2.67, 5.309, 16.501], [0.528, 2.892, 16.407], [7.792, 0.352, 19.141], [4.816, 3.182, 17.211], [6.686, 0.215, 23.158], [6.545, 0.276, 21.09], [6.502, 3.785, 21.026], [8.137, 8.818, 20.003], [2.876, 0.216, 24.68], [9.923, 8.714, 17.116], [0.021, 1.971, 22.667], [2.55, 8.967, 22.866], [1.242, 0.07, 21.042], [9.273, 5.466, 24.254], [6.685, 3.717, 23.158], [5.27, 1.972, 22.674], [0.154, 1.979, 20.581], [0.896, 9.388, 18.708], [2.876, 7.216, 24.679], [10.24, 8.981, 20.453], [2.549, 5.467, 22.868], [5.642, 4.642, 12.896], [3.624, 7.97, 16.532], [2.055, 7.159, 18.264], [9.324, 3.435, 20.304], [4.07, 8.976, 12.033], [2.535, 3.618, 18.209], [1.907, 9.696, 14.521], [8.482, 7.176, 16.735], [9.871, 1.623, 16.575], [3.671, 8.785, 19.26], [4.706, 1.908, 15.917], [6.903, 5.74, 15.061], [1.23, 3.726, 21.078], [0.302, 0.062, 16.239], [4.98, 5.85, 16.805], [8.157, 4.603, 17.115], [5.782, 2.564, 14.717], [6.126, 7.586, 10.336], [3.552, 0.517, 17.65], [8.771, 1.814, 15.258], [7.423, 1.39, 13.156], [9.007, 2.039, 18.152], [1.318, 5.829, 14.831]]}, "structure_after_r2SCAN": {"cell_angstrom": [10.5, 10.5, 30.0], "elements": "O O Si Si O O O O O Si O O O Si Si Si O O Si O Si O O Si O Si O Si O O O O O O O Si Si O Si O Si Si Si O O O Si Si O Si O O O O Si O O Si O O O O O O Si O O O O O Si O Hf O O O O Hf Hf Hf O O O O O Hf O Hf O Hf O O O O Hf Hf O O Hf O O O Hf Hf Hf O O O O Hf O O Hf O O Hf Hf O O O O O O O O Hf O Hf O O O O Hf O O O Hf Hf O Hf O O Hf O O O Nd O O Nd Nd O Mo O Mo O O O Nd O O O O O Nd O Nd", "tags": "01011100010100111110101100111011011000000010000101000001101110110101001122121222111121212111222212121112122211222112112212211112111212212221121211111111111111111111111", "positions_angstrom": [[4.548, 9.423, 6.359], [9.963, 3.513, 9.396], [1.286, 8.733, 8.968], [0.754, 2.583, 9.818], [1.081, 2.098, 18.621], [3.534, 0.813, 10.637], [8.358, 1.677, 8.529], [8.595, 7.397, 7.823], [8.01, 4.345, 7.634], [5.089, 6.395, 10.165], [7.079, 8.586, 5.87], [0.692, 1.661, 11.143], [4.397, 6.359, 8.746], [4.321, 5.8, 7.25], [3.711, 7.568, 12.534], [4.069, 0.124, 12.054], [8.782, 9.248, 9.44], [2.961, 2.435, 14.923], [8.155, 5.857, 15.766], [0.946, 1.65, 8.511], [9.348, 7.711, 9.206], [2.76, 8.645, 8.281], [6.734, 0.642, 9.993], [5.909, 3.933, 11.41], [8.089, 6.135, 5.643], [7.242, 4.876, 6.29], [9.071, 0.546, 11.232], [3.545, 2.293, 9.982], [4.779, 7.031, 13.739], [6.336, 0.711, 5.387], [3.931, 6.502, 11.307], [7.536, 9.132, 11.69], [6.229, 2.314, 7.427], [2.272, 7.565, 13.255], [5.528, 0.605, 12.468], [0.662, 1.818, 6.9], [0.393, 9.435, 6.293], [3.767, 2.085, 8.361], [6.037, 2.273, 5.829], [2.039, 2.406, 6.325], [8.977, 3.139, 8.098], [6.831, 1.205, 8.427], [0.207, 0.13, 11.412], [0.237, 0.528, 5.994], [6.647, 10.227, 7.806], [4.456, 2.57, 5.688], [3.451, 2.866, 6.944], [7.957, 10.157, 10.483], [1.895, 8.942, 5.852], [7.407, 7.57, 11.266], [9.952, 2.892, 6.816], [6.951, 3.549, 5.318], [3.434, 4.455, 7.226], [9.718, 8.455, 5.7], [8.378, 7.651, 6.235], [4.701, 3.084, 10.764], [2.214, 3.268, 10.058], [3.227, 8.516, 6.707], [0.247, 10.053, 12.886], [7.2, 6.72, 12.614], [3.013, 0.407, 13.203], [3.613, 6.975, 6.379], [7.234, 3.123, 11.703], [6.082, 5.129, 10.327], [6.135, 9.835, 6.309], [8.714, 6.957, 10.502], [0.512, 7.299, 9.145], [8.194, 10.323, 17.148], [0.296, 9.447, 7.907], [5.799, 5.492, 6.683], [6.056, 6.025, 13.494], [1.001, 9.611, 10.343], [1.093, 0.548, 22.782], [4.928, 9.302, 22.303], [9.529, 7.922, 18.491], [-0.275, 0.551, 24.255], [6.03, 5.604, 18.447], [8.93, 2.297, 23.882], [1.093, 7.548, 22.781], [8.93, 9.296, 23.885], [0.584, 7.547, 20.593], [0.478, 7.975, 15.745], [3.659, 0.794, 20.236], [6.401, 2.379, 18.737], [4.973, 7.55, 24.261], [7.34, 7.51, 18.564], [7.785, 0.547, 24.31], [4.791, 5.628, 20.036], [2.205, 2.298, 22.498], [10.156, 5.64, 20.138], [3.74, 3.805, 19.786], [5.223, 0.442, 15.648], [-0.274, 7.55, 24.255], [7.785, 4.048, 24.309], [3.678, 9.296, 23.886], [6.342, 7.548, 22.787], [5.702, 10.205, 18.532], [-0.322, 5.803, 22.298], [2.172, 0.406, 18.892], [7.453, 2.298, 22.499], [3.468, 6.15, 18.654], [5.742, 7.987, 17.298], [7.51, 4.142, 18.756], [1.093, 4.048, 22.781], [4.861, 9.516, 20.189], [7.784, 7.547, 24.312], [4.974, 0.549, 24.26], [7.454, 5.799, 22.498], [9.018, 0.713, 20.169], [4.989, 2.349, 20.224], [7.456, 9.297, 22.499], [4.974, 4.049, 24.261], [3.677, 5.797, 23.887], [0.6, 5.518, 18.446], [8.214, 6.019, 19.586], [3.678, 2.296, 23.888], [4.536, 9.632, 16.962], [5.683, 7.569, 20.366], [-0.321, 9.302, 22.298], [4.927, 5.802, 22.304], [9.304, 5.648, 14.705], [-0.275, 4.049, 24.253], [2.533, 4.048, 24.309], [2.354, 5.65, 16.208], [0.383, 3.182, 16.15], [7.5, 0.606, 18.856], [4.471, 3.586, 16.867], [6.342, 0.547, 22.788], [6.201, 0.594, 20.733], [6.171, 4.104, 20.65], [7.848, 9.107, 19.715], [2.533, 0.547, 24.31], [9.6, 8.965, 16.804], [-0.322, 2.302, 22.296], [2.206, 9.298, 22.495], [0.936, 0.407, 20.66], [8.929, 5.797, 23.883], [6.342, 4.048, 22.787], [4.927, 2.303, 22.303], [-0.196, 2.302, 20.164], [0.602, 9.666, 18.345], [2.532, 7.547, 24.308], [9.945, 9.292, 20.117], [2.205, 5.798, 22.497], [5.469, 4.706, 12.803], [3.231, 8.383, 16.161], [1.731, 7.472, 17.913], [8.983, 3.797, 20.069], [4.117, 8.977, 11.888], [2.25, 3.995, 17.903], [1.761, 9.752, 14.509], [8.193, 7.352, 16.488], [9.739, 1.917, 16.397], [3.322, 9.088, 18.908], [4.492, 2.213, 15.641], [6.632, 5.784, 15.008], [0.901, 4.037, 20.703], [0.08, 0.323, 16.005], [4.618, 6.176, 16.466], [8.072, 4.74, 16.934], [5.719, 2.745, 14.525], [6.125, 7.627, 10.273], [3.272, 0.859, 17.283], [8.577, 2.1, 15.134], [7.333, 1.49, 13.141], [8.903, 2.24, 18.023], [0.983, 6.064, 14.54]]}, "notes_on_the_results": {"known_limit": "Where our DFT code holds a lanthanide's 4f shell in the core, it uses pslibrary's PAW files with an added f projector. That projector was set by agreement with VASP, so a repeat in VASP isn't wholly independent. "}, "run_times": ["melt and quench of 2 cells with the learned potential PET-MAD, 64 runs (167 atoms): 3,159 to 6,174 s each on 4 vCPUs (AMD EPYC).", "r²SCAN relaxation in our DFT code, 128 runs (167 atoms): 173 to 892 s each on 16 vCPUs (AMD EPYC, Intel Xeon).", "HSE06 single point in our DFT code, 4 runs (167 atoms): 528 to 905 s each on 16 vCPUs (AMD EPYC)."]}